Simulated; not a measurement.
{"title": "MeOH replacing Cl on (*Ge)₃GeCl, on Ge(111), with one Cl on each top Ge atom", "sort": "exchange of an end group", "process": "chemical etching, by neutral molecules or atoms in a vacuum, with no ions, light or solvent", "equation": "(*Ge)₃GeCl + MeOH(g) → (*Ge)₃Ge(OCH₃) + HCl(g)", "notation": "A star marks an atom that is bound to the rest of the solid, a dot a dangling bond, and (g) one molecule or atom in the gas.", "surface": "Ge(111), with one Cl on each top Ge atom.", "molecules": ["MeOH, methanol"], "series": [{"series": "A molecule breaks one of a surface atom's bonds (the proton's relay: none; the surface: Ge(111), with one Cl on each top Ge atom; the site: 1; the bond: to Cl; the atom's end groups: Cl; the atom's bonds to the solid: 3)", "what_changes": "the etchant", "here": "MeOH"}, {"series": "A molecule breaks one of a surface atom's bonds (the etchant: MeOH; the proton's relay: none; the atom's end groups: Cl; the atom's bonds to the solid: 3; the kind of bond: an end group's)", "what_changes": "the surface and its site", "here": "Ge(111), with one Cl on each top Ge atom; site 1; (*Ge)₃GeCl; bond to Cl"}, {"series": "A molecule breaks one of a surface atom's bonds (the etchant: MeOH; the proton's relay: none; the surface: Ge(111), with one X on each top Ge atom; the site: 1; the bond: to X; the atom's end groups: X; the atom's bonds to the solid: 3)", "what_changes": "the halogen X", "here": "Cl"}], "method": {"slab": "The slab was cut from the bulk crystal, with 3 bilayers and an H-capped back. The lowest bilayer and its H are held. For this record DFT relaxed all but the 27 held atoms of the slab's 72 (Ge₅₄H₉Cl₉), in a periodic cell of 12.00 by 12.00 Å at 120° (1.25 nm²) that is 27.5 Å high. The cell's sides and the held atoms' places were set beforehand, with our DFT code, another plane-wave PAW code.", "dft": "Plane-wave PAW DFT in VASP 6.6.1, with a cutoff of 500 eV, a 2×2 mesh of k-points shifted from Γ by 0.5 and 0.5 of a step, Gaussian smearing of 0.01 eV and a dipole correction. Each gas is one molecule in a box, at the same cutoff. The PAW datasets are VASP's C_GW_new, Cl_h, Ge_GW, Ge_d, H_GW and O_GW_new, whose projectors are applied in real space on slabs. Of an element's two, the one with the d shell as valence is for its atoms in the bonds that the search named, those that leave, those bound to N, O or F before the step, and a gas's. Structures were converged on r²SCAN+rVV10's own forces, to 0.03 eV/Å unless a doubt says otherwise, by our optimiser, in which a learned potential only chooses the next point. Each energy is then a single point from a fresh start, with its total moment held at a whole number. Where a closed shell on a slab had orbitals that polarise easily, or a narrow gap, a start with opposed moments was tried too, and a triplet if that won, if the gap was narrow or, in r²SCAN+rVV10, if one atom had filled and empty levels close together. A molecule with a small gap was tried at other total moments. Other methods began from r²SCAN+rVV10's moments, and on a slab kept an open shell's total. The lowest state is given, and that search can miss a lower one. The values in HSE06-D3(BJ), rev-vdW-DF2 and RPBE are such single points on r²SCAN+rVV10's structures, and not those methods' own minima or saddles. RPBE has no dispersion term, so can put a state that dispersion binds, as it does a large adsorbed molecule, far too high. Short launches in RPBE start each run, seed its spins, and print the charges of r²SCAN+rVV10's orbitals, which they then hold still. Their energies and forces, of which VASP can warn, aren't used. HSE06's exact exchange is on VASP's coarser grid (PRECFOCK = Fast), which by an estimate puts about 1% of such cases off by 0.02 to 0.05 eV, or over 10% of a small value.", "search": "Paths were searched with the potential PET-MAD (PET-MAD-S 1.6, learned from r²SCAN without spin), with D3(BJ) added. From 1 choice of reacting atoms it relaxed 110 poses with the bonds half made, tried to climb from 16 of them to saddles, and drove the bonds from 10 other starts, and found 16 paths, repeats included. 3 of the lowest paths were then tried in DFT. The record gives one that runs downhill from the gas if there is one, and otherwise the lowest, preferring those without side reactions. Each saddle has a negative curvature in DFT, and was followed down on both sides. A lower path, or another reaction altogether, may exist. Any barrier between the gas and the path's start wasn't searched for in DFT. Beside those counts, a second search from 31 new starts, with another learned potential, offered DFT two further paths. The lowest product was also sought by a second search, from new starts.", "clusters": "A value “on a cluster” is the slab's in HSE06-D3(BJ), plus the named method's less HSE06-D3(BJ)'s on CH13ClGe4O, which is cut from each structure around the reacting atoms, with H on its 9 cut bonds. A gas is its own cluster. Those runs are PySCF's, all-electron and scalar-relativistic (X2C), with density fitting and no counterpoise correction. The functionals are in x2c-TZVPPall with added diffuse functions, and the VV10 and rVV10 terms are evaluated on densities that were converged without them. CCSD(T) is on restricted Hartree–Fock orbitals in x2c-TZVPPall, with a frozen core, and without the empty natural orbitals that MP2 and HSE06 hardly fill. MP2 adds those orbitals and the step to x2c-QZVPPall with diffuse functions, without extrapolating. Whatever the cluster leaves out, such as most of a molecule's binding by dispersion, stays the hybrid's. As a test of the cut, the change from r²SCAN+rVV10 to HSE06-D3(BJ) in the barrier differs by 0.01 eV between cluster and slab, or 1% of that value. In six steps of deposition, ωB97M-V's values on a cluster lay a mean 0.07 eV (6%) from its values on the whole slab in our DFT code, mostly binding more, and 0.19 eV (25%) for one adsorption.", "zero_point_terms": "They are harmonic, from the vibrations of 11 atoms at and around the reacting bonds, with all the others held. DFT's are from central differences of 0.03 Å, which soften the turning of an X–H, so that a free H₂'s or HF's reads up to about 200i cm⁻¹. "}, "known_errors": ["Where 17 saddles from the same search were set against experiments, mostly for small molecules on silicon and metals, r²SCAN+rVV10's energy from the gas was off by 0.38 eV on average (70% of their mean size), and too low in 16. Against seven measured activation energies of eliminations from silanes, halodisilanes and germanes in the gas, r²SCAN+rVV10 with zero-point terms was off by 0.18 eV on average (8%), and missed our mark on the changes between like reactions (0.28 eV off, or about 100% of their mean size). On those molecules ωB97M-V (7%) and CCSD(T) (5%) met our marks. The highest step of one atom's removal didn't predict the measured activation energies of eight whole etches of Si and SiO₂, and missed our mark. Three of those, all by halogens or their atoms, had a stage for which no path to a stable product was found, and the other five were off by 0.8 eV on average (about 80%). These checks, and any counts of repeated searches, are from calculations in our DFT code, another code. The quickest 26 of 28 steps that were searched afresh in both codes had the same sort of outcome, though in one a search found only a part of the path. Their r²SCAN+rVV10 barriers and other energies differed by a mean 0.018 eV (under 2%), and by at most 0.05 eV but for two reaction energies (0.13 and 0.28 eV), whose searches probably found different products. The other 2 weren't compared.", "In a random 44 steps with a whole barrier, a harder search from another seed moved that by a mean 0.04 eV (3%), and lowered no highest saddle by over 0.05 eV, but in two it found only a barrier 0.3 or 0.5 eV (5 or 48%) higher. Of eight with a partial or stray path, it lowered one by 1.05 eV (75% of those barriers' mean). Of 11 with no barrier, it gave a saddle in one. ", "Energies are electronic ones, extrapolated to no smearing, with no zero-point, thermal or entropy terms and no spin–orbit coupling. They hold for this slab and coverage, and the slab's size wasn't varied for this case."], "reacting_bonds": {"mechanism_searched": "The reacting Ge atom gains OCH₃, and the Cl atom from which it parts gains H.", "site_and_mechanism": "directly", "bonds_to_form": ["Ge46–O74", "Cl64–H78"], "bonds_to_break": ["O74–H78", "Ge46–Cl64"]}, "outcome": "One saddle was found on the path.", "values": [{"quantity": "barrier", "definition": "The energy of the saddle less that of the adsorbed complex. The path itself starts 0.34 eV above the latter, and no barrier between those two was calculated.", "eV": {"r²SCAN+rVV10": 1.11, "CCSD(T) on a cluster": 1.28, "HSE06-D3(BJ)": 1.23, "rev-vdW-DF2": 0.99, "RPBE": 1.89, "ωB97M-V on a cluster": 1.2}, "agreement": "The slab's 3 methods with dispersion span 0.24 eV, or 22% of r²SCAN+rVV10's value.", "zero_point_term_to_add_eV": {"r²SCAN+rVV10": 0.03}}, {"quantity": "saddle's energy from the gas", "definition": "The energy of the saddle less that of the reactants apart. It's negative where the saddle lies below the gas's level.", "eV": {"r²SCAN+rVV10": 0.89, "CCSD(T) on a cluster": 1.09, "HSE06-D3(BJ)": 1.04, "rev-vdW-DF2": 0.81, "RPBE": 1.99, "ωB97M-V on a cluster": 1.01}, "agreement": "The slab's 3 methods with dispersion agree on the sign, and span 0.23 eV, or 26% of r²SCAN+rVV10's value. RPBE, without dispersion, has the same sign as r²SCAN+rVV10.", "zero_point_term_to_add_eV": {"r²SCAN+rVV10": 0.05}}, {"quantity": "reverse barrier", "definition": "The energy of the saddle less that of the path's end.", "eV": {"r²SCAN+rVV10": 0.66, "CCSD(T) on a cluster": 0.87, "HSE06-D3(BJ)": 0.71, "rev-vdW-DF2": 0.55, "RPBE": 1.22, "ωB97M-V on a cluster": 0.74}, "agreement": "The slab's 3 methods with dispersion span 0.16 eV, or 24% of r²SCAN+rVV10's value.", "zero_point_term_to_add_eV": {"r²SCAN+rVV10": 0.1}}, {"quantity": "largest rise", "definition": "Each method's own largest rise from one state to a later one, between the reactants and the products, among the states that it calculated. In r²SCAN+rVV10 it's from the adsorbed complex to the saddle.", "eV": {"r²SCAN+rVV10": 1.11, "CCSD(T) on a cluster": 1.28, "HSE06-D3(BJ)": 1.23, "rev-vdW-DF2": 0.99, "RPBE": 1.99, "ωB97M-V on a cluster": 1.2}, "agreement": "The slab's 3 methods with dispersion span 0.24 eV, or 22% of r²SCAN+rVV10's value.", "zero_point_term_to_add_eV": {"r²SCAN+rVV10": 0.03}}, {"quantity": "adsorption energy", "definition": "The energy of the adsorbed complex less that of the reactants apart. It's negative where the gas binds, before it reacts. Only places near the reacting sites were searched.", "eV": {"r²SCAN+rVV10": -0.22, "CCSD(T) on a cluster": -0.19, "HSE06-D3(BJ)": -0.19, "rev-vdW-DF2": -0.18, "RPBE": 0.11, "ωB97M-V on a cluster": -0.19}, "agreement": "The slab's 3 methods with dispersion agree on the sign, and span 0.04 eV, or 18% of r²SCAN+rVV10's value. RPBE, without dispersion, has the opposite sign to r²SCAN+rVV10.", "zero_point_term_to_add_eV": {"r²SCAN+rVV10": 0.02}}, {"quantity": "reaction energy", "definition": "The energy of the products apart less that of the reactants apart. It's negative where the step releases energy. The surface after was relaxed from this path's end, and may not be in its lowest form.", "eV": {"r²SCAN+rVV10": 0.43, "CCSD(T) on a cluster": 0.4, "HSE06-D3(BJ)": 0.51, "rev-vdW-DF2": 0.42, "RPBE": 0.59, "ωB97M-V on a cluster": 0.45}, "agreement": "The slab's 3 methods with dispersion agree on the sign, and span 0.09 eV, or 21% of r²SCAN+rVV10's value. RPBE, without dispersion, has the same sign as r²SCAN+rVV10.", "zero_point_term_to_add_eV": {"r²SCAN+rVV10": -0.11}}, {"quantity": "reaction energy before anything leaves", "definition": "The energy of the path's end less that of the reactants apart.", "eV": {"r²SCAN+rVV10": 0.23, "CCSD(T) on a cluster": 0.22, "HSE06-D3(BJ)": 0.32, "rev-vdW-DF2": 0.26, "RPBE": 0.77, "ωB97M-V on a cluster": 0.27}, "agreement": "The slab's 3 methods with dispersion agree on the sign, and span 0.09 eV, or 39% of r²SCAN+rVV10's value. RPBE, without dispersion, has the same sign as r²SCAN+rVV10.", "zero_point_term_to_add_eV": {"r²SCAN+rVV10": -0.05}}, {"quantity": "desorption energy of what leaves", "definition": "The energy of the products apart less that of the path's end. It includes the surface's relaxation afterwards, and no barrier to it was searched for.", "eV": {"r²SCAN+rVV10": 0.2, "CCSD(T) on a cluster": 0.18, "HSE06-D3(BJ)": 0.19, "rev-vdW-DF2": 0.16, "RPBE": -0.18, "ωB97M-V on a cluster": 0.18}, "agreement": "The slab's 3 methods with dispersion agree on the sign, and span 0.04 eV, or 20% of r²SCAN+rVV10's value. RPBE, without dispersion, has the opposite sign to r²SCAN+rVV10.", "zero_point_term_to_add_eV": {"r²SCAN+rVV10": -0.06}}], "rate_constants": {"about": "log₁₀ of rates in s⁻¹ over one saddle at one site, by harmonic transition-state theory. Each takes its method's energies, and r²SCAN+rVV10's quantum vibrations of the atoms that the zero-point terms cover, with those under 50 cm⁻¹ raised to that. The spread is that of the methods with dispersion. It isn't the whole error, since tunnelling, other paths, anharmonic motion and the other atoms' entropy are left out. None is given where a barrier is too low for the theory, or from a molecule that the method binds by under 3kT. They haven't been checked against measurements, and aren't rates of growth or etching.", "tables": [{"of": "From the gas over the saddle. It's for a free site and an ideal gas at 1 Torr, and holds while adsorbed molecules mostly desorb again. None is given where they would mostly fill the site.", "rates": [{"celsius": 25, "log10_per_second": {"r²SCAN+rVV10": -15.7, "CCSD(T) on a cluster": -19.1, "HSE06-D3(BJ)": -18.2, "rev-vdW-DF2": -14.4, "RPBE": -34.4, "ωB97M-V on a cluster": -17.7}, "spread_in_decades": 4.7}, {"celsius": 250, "log10_per_second": {"r²SCAN+rVV10": -8.9, "CCSD(T) on a cluster": -10.8, "HSE06-D3(BJ)": -10.3, "rev-vdW-DF2": -8.1, "RPBE": -19.5, "ωB97M-V on a cluster": -10.0}, "spread_in_decades": 2.7}, {"celsius": 600, "log10_per_second": {"r²SCAN+rVV10": -5.1, "CCSD(T) on a cluster": -6.2, "HSE06-D3(BJ)": -5.9, "rev-vdW-DF2": -4.6, "RPBE": -11.4, "ωB97M-V on a cluster": -5.8}, "spread_in_decades": 1.6}]}, {"of": "From the adsorbed complex over the saddle. The molecule can desorb instead, so this doesn't rank gases by how readily they react.", "rates": [{"celsius": 25, "log10_per_second": {"r²SCAN+rVV10": -8.9, "CCSD(T) on a cluster": -11.8, "HSE06-D3(BJ)": -10.9, "rev-vdW-DF2": -6.9, "RPBE": null, "ωB97M-V on a cluster": -10.4}, "spread_in_decades": 4.9}, {"celsius": 250, "log10_per_second": {"r²SCAN+rVV10": -0.9, "CCSD(T) on a cluster": -2.6, "HSE06-D3(BJ)": -2.1, "rev-vdW-DF2": 0.2, "RPBE": null, "ωB97M-V on a cluster": -1.8}, "spread_in_decades": 2.8}]}, {"of": "Backwards from the path's end over the saddle. The molecule can desorb instead, so this doesn't rank gases by how readily they react.", "rates": [{"celsius": 25, "log10_per_second": {"r²SCAN+rVV10": -1.8, "CCSD(T) on a cluster": -5.3, "HSE06-D3(BJ)": -2.6, "rev-vdW-DF2": 0.0, "RPBE": null, "ωB97M-V on a cluster": -3.1}, "spread_in_decades": 5.3}, {"celsius": 250, "log10_per_second": {"r²SCAN+rVV10": 3.6, "CCSD(T) on a cluster": null, "HSE06-D3(BJ)": null, "rev-vdW-DF2": null, "RPBE": null, "ωB97M-V on a cluster": null}}]}]}, "notes": ["Where two minima follow each other on the path, the saddle between them wasn't located. They can differ in conformation or in bonding.", "O74–H78 parted between intermediate 1 and the path's end, along a rough scan that rose by 0.02 eV at most and stayed below the highest saddle.", "A separate search over sites and conformers found no product of this equation alone that lies more than 0.05 eV below this path's."], "states": {"about": "All of these are r²SCAN+rVV10's, unless a key names another method. An atom's number is its place in the cell, and a bonded neighbour is any atom within about 1.3 times the sum of the covalent radii, which at a saddle can be a mere contact. Energies count from the surface before the step, with any arriving gas far away. An imaginary wavenumber is from DFT's curvature along a direction that the optimiser's model gave, so its size is roughly a lower limit. Stiff vibrations are the harmonic ones above 1300 cm⁻¹, of the atoms around the reacting bonds alone. A slab's gap and edges are those of the whole thin slab at its k-points, surface states and underside included, so they aren't the material's own. Those points omit Γ, so they can overstate even the slab's gap, and serve only to compare states. Where a molecule has no bound empty level, its LUMO is a state of its box. The dipole is the whole cell's, and is positive where its positive end is on top. Bader's charges are left out where their basins were doubtful, and on a slab with covalent bonds between like atoms, where their signs can mislead. Hirshfeld's are on another scale, and are usually several times smaller. ", "in_order": [{"state": "the surface before the step", "is": "a minimum", "lengths_Å": {"Ge46–Cl64": 2.16}, "bonded_neighbours_Å": {"Ge46": "Cl64 2.16, Ge39 2.44, Ge40 2.44, Ge37 2.44", "Cl64": "Ge46 2.16"}, "hirshfeld_charges_e": {"Ge46": 0.11, "Cl64": -0.1}, "gap_eV": {"r²SCAN+rVV10": 1.37, "HSE06-D3(BJ)": 1.72}, "band_edges_from_the_vacuum_eV": {"r²SCAN+rVV10": {"highest_filled": -6.27, "lowest_empty": -4.91}, "HSE06-D3(BJ)": {"highest_filled": -6.53, "lowest_empty": -4.81}}, "dipole_e_Å": -1.18}, {"state": "the arriving gas", "is": "a molecule of CH₄O", "lengths_Å": {"O74–H78": 0.96}, "stiff_vibrations_per_cm": [1369, 1464, 1487, 1501, 2985, 3039, 3116, 3801], "bonded_neighbours_Å": {"O74": "H78 0.96, C73 1.42", "H78": "O74 0.96"}, "hirshfeld_charges_e": {"O74": -0.24, "H78": 0.16}, "homo_lumo_gap_eV": {"r²SCAN+rVV10": 6.37, "HSE06-D3(BJ)": 7.04}}, {"state": "the adsorbed complex", "is": "a minimum off the path, the lowest that was found with the gas whole, which may lie at another site", "energy_eV": -0.22, "lengths_Å": {"O74–H78": 0.96, "H78–Cl64": 2.68, "H78–Cl72": 2.8}, "stiff_vibrations_per_cm": [1367, 1461, 1482, 1497, 2971, 3023, 3106, 3766], "bonded_neighbours_Å": {"Cl64": "Ge46 2.16", "Cl72": "Ge54 2.16", "O74": "H78 0.96, C73 1.42", "H78": "O74 0.96"}, "hirshfeld_charges_e": {"Cl64": -0.07, "Cl72": -0.08, "O74": -0.24, "H78": 0.1}, "gap_eV": {"r²SCAN+rVV10": 1.37, "HSE06-D3(BJ)": 1.72}, "dipole_e_Å": -1.34}, {"state": "the path's start", "is": "a minimum", "energy_eV": 0.13, "lengths_Å": {"Ge46–O74": 3.0, "Cl64–H78": 3.46, "O74–H78": 0.97, "Ge46–Cl64": 2.16}}, {"state": "the saddle", "is": "a saddle", "energy_eV": 0.89, "lengths_Å": {"Ge46–O74": 2.0, "Cl64–H78": 1.86, "O74–H78": 1.02, "Ge46–Cl64": 2.84}, "angles_deg": {"H78–O74–Ge46": 94, "Cl64–Ge46–O74": 65, "O74–H78–Cl64": 138, "Ge46–Cl64–H78": 54}, "stiff_vibrations_per_cm": [1441, 1447, 1470, 1489, 2804, 3048, 3140, 3218], "bonded_neighbours_Å": {"Ge46": "O74 2.00, Ge39 2.43, Ge37 2.45, Ge40 2.46", "Cl64": "none", "O74": "H78 1.02, C73 1.46, Ge46 2.00", "H78": "O74 1.02"}, "hirshfeld_charges_e": {"Ge46": 0.17, "Cl64": -0.21, "O74": -0.12, "H78": 0.1}, "gap_eV": {"r²SCAN+rVV10": 1.33, "HSE06-D3(BJ)": 1.69}, "dipole_e_Å": -0.91}, {"state": "intermediate 1", "is": "a minimum", "energy_eV": 0.85, "lengths_Å": {"Ge46–O74": 1.92, "Cl64–H78": 1.68, "O74–H78": 1.07, "Ge46–Cl64": 3.32}}, {"state": "the path's end", "is": "a minimum", "energy_eV": 0.23, "lengths_Å": {"Ge46–O74": 1.79, "Cl64–H78": 1.29, "O74–H78": 2.21, "Ge46–Cl64": 5.03}, "stiff_vibrations_per_cm": [1461, 1469, 1485, 2831, 3012, 3095, 3121], "bonded_neighbours_Å": {"Ge46": "O74 1.79, Ge39 2.42, Ge40 2.45, Ge37 2.46", "Cl64": "H78 1.29", "O74": "C73 1.44, Ge46 1.79", "H78": "Cl64 1.29"}, "hirshfeld_charges_e": {"Ge46": 0.18, "Cl64": -0.11, "O74": -0.22, "H78": 0.07}, "gap_eV": {"r²SCAN+rVV10": 1.37, "HSE06-D3(BJ)": 1.72}, "dipole_e_Å": -1.25}, {"state": "the surface after the step", "is": "a minimum", "lengths_Å": {"Ge46–O74": 1.77}, "stiff_vibrations_per_cm": [1460, 1472, 1481, 3002, 3081, 3105], "bonded_neighbours_Å": {"Ge46": "O74 1.77, Ge39 2.41, Ge40 2.45, Ge37 2.45", "O74": "C73 1.43, Ge46 1.77"}, "hirshfeld_charges_e": {"Ge46": 0.17, "O74": -0.22}, "gap_eV": {"r²SCAN+rVV10": 1.38, "HSE06-D3(BJ)": 1.73}, "band_edges_from_the_vacuum_eV": {"r²SCAN+rVV10": {"highest_filled": -6.04, "lowest_empty": -4.67}, "HSE06-D3(BJ)": {"highest_filled": -6.3, "lowest_empty": -4.58}}, "dipole_e_Å": -1.01}, {"state": "the leaving gas", "is": "a molecule of HCl", "lengths_Å": {"Cl64–H78": 1.28}, "stiff_vibrations_per_cm": [2979], "bonded_neighbours_Å": {"Cl64": "H78 1.28", "H78": "Cl64 1.28"}, "hirshfeld_charges_e": {"Cl64": -0.11, "H78": 0.11}, "homo_lumo_gap_eV": {"r²SCAN+rVV10": 7.79, "HSE06-D3(BJ)": 8.31}}]}, "structures": {"about": "Positions in Å of the reacting groups and the atoms that hold them, with the vacuum along +z. The minima and saddles are r²SCAN+rVV10's. The slab is periodic in its plane, so two bonded atoms may be printed a cell apart.", "the path's start": "Ge37 2.00 8.06 14.18; Ge39 4.00 4.61 14.14; Ge40 6.00 8.06 14.00; Ge46 4.05 6.94 14.91; Cl64 4.68 7.25 16.94; C73 2.02 6.45 18.28; O74 2.02 6.01 16.91; H75 2.92 6.08 18.79; H76 2.03 7.53 18.28; H77 1.13 6.09 18.79; H78 2.01 5.04 16.96", "the saddle": "Ge37 1.99 8.08 14.08; Ge39 4.00 4.57 14.08; Ge40 6.01 8.07 14.18; Ge46 3.97 6.87 14.87; Cl64 5.87 5.97 16.78; C73 3.16 7.59 17.71; O74 3.23 6.54 16.69; H75 4.10 8.13 17.74; H76 2.33 8.23 17.45; H77 2.96 7.09 18.66; H78 4.02 5.98 16.98", "the path's end": "Ge37 2.03 8.08 14.14; Ge39 4.02 4.60 14.04; Ge40 5.99 8.08 14.10; Ge46 4.03 6.87 14.90; Cl64 5.60 5.79 19.56; C73 3.49 7.64 17.51; O74 4.05 6.61 16.67; H75 4.11 8.53 17.51; H76 2.47 7.89 17.19; H77 3.44 7.23 18.52; H78 5.30 5.80 18.30"}, "run_times": ["search for the step's paths with the learned potential PET-MAD and D3(BJ) (78 atoms): 1,271 s on 16 vCPUs (Intel Xeon).", "starts for a second search with the learned potential PET-MAD and D3(BJ) (78 atoms): 256 s on 8 vCPUs (AMD EPYC).", "searches for saddles and their ends with a learned potential, and not DFT (78 atoms): 98 s on one shared H100.", "single points on a second search's paths with the learned potential PET-MAD and D3(BJ) (78 atoms): 83 s on 4 vCPUs (AMD EPYC).", "search for the lowest product with the learned potential PET-MAD and D3(BJ) (78 atoms): 208 s on 16 vCPUs (AMD EPYC).", "first guesses at the step's saddles with the learned potential PET-MAD and D3(BJ) (78 atoms): 198 s on 16 vCPUs (AMD EPYC).", "relaxations with a learned potential, and not DFT (76 atoms): 23 s on one shared H100.", "checks of the proposed structures with the learned potential PET-MAD and D3(BJ) (78 atoms): 24 s on 8 vCPUs (AMD EPYC).", "single points of a molecule or a capped cluster in HSE06-D3(BJ), ωB97M-V, r²SCAN+rVV10, in a triple-zeta basis, in PySCF, 7 runs (2 to 20 atoms): 12 to 215 s each on 8 vCPUs (AMD EPYC).", "CCSD(T) of a molecule or a capped cluster in a triple-zeta basis, with MP2 in a quadruple-zeta one, in PySCF, 5 runs (14 to 20 atoms): 654 to 3,226 s each on 16 vCPUs (AMD EPYC).", "CCSD(T) of a molecule or a capped cluster in a triple-zeta basis, with MP2 in a quadruple-zeta one, in PySCF, 2 runs (2 to 6 atoms): 11 to 15 s each on 8 vCPUs (AMD EPYC)."]}